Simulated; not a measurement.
{"formula": "Sr4BiO7", "space_group": "P2_1", "property": "lattice thermal conductivity", "of": {"temperature_K": 600}, "method": {"name": "the phonons' Boltzmann equation with three-phonon, four-phonon and isotope scattering but none by spins, and wave-like tunnelling between branches, on forces from r²SCAN", "program": "The DFT code, phono3py 4.13 and FourPhonon 1.3, with our own scripts for the force constants", "known_error": "In our tests near 300 K, some in PBEsol, crystals that were too anharmonic for this method or had imaginary modes came out at 0.3 to 4 times the measured value."}, "notes": ["The crystal is taken as perfectly ordered, and any mixing of its elements on one kind of site, as in a solid solution, would usually lower the conductivity, and greatly if their masses differ widely.", "The forces are those of the ferromagnetic state that was calculated, at 0 K. Heat that the spins carry is left out, and so is their scattering of phonons. That scattering would lower the lattice's part, above all where the spins are disordered. In our test at 300 K, MnF₂, MnO and MnTe, and NiO and Fe₂O₃ with a U, came out at 0.7 to 1.4 times their measured conductivities, but Cr₂O₃ at 3.4 times.", "An element's sites are numbered in the order in which the structure lists them.", "Wavevectors q are in the reciprocal axes of the conventional cell.", "The vibrations are calculated without spin–orbit coupling, which can shift them with such heavy atoms.", "The remaining notes are on the crystal's structure and ground state.", "Where the moments lie on non-metals, the gap in r²SCAN can be far narrower than a hybrid functional's.", "r²SCAN can choose the wrong magnetic order, or give one to a crystal that really has none."], "caution": "Some of these results are doubtful; see the notes after them.", "structure": {"cell": {"a": 7.071, "b": 6.047, "c": 9.21, "beta": 99.97}, "sites": [["Sr", "2a", -0.0003, 0, 0.3805], ["Sr", "2a", 0.1154, 0.5428, 0.0794], ["Sr", "2a", 0.4023, 0.4968, 0.4404], ["Sr", "2a", 0.4898, 0.4914, 0.871], ["Bi", "2a", 0.2436, 0.003, 0.7525], ["O", "2a", 0.048, 0.4389, 0.3351], ["O", "2a", 0.166, 0.2999, 0.8628], ["O", "2a", 0.2151, 0.8383, 0.9449], ["O", "2a", 0.2645, 0.1896, 0.5664], ["O", "2a", 0.3187, 0.8845, 0.3212], ["O", "2a", 0.3231, 0.7135, 0.6492], ["O", "2a", 0.4617, 0.5513, 0.16]], "relaxed_in": "r²SCAN", "starting_structure": "a calculated one from the Alexandria database"}, "values": {"conductivity_W_per_m_K": null}, "ground_state": {"method": "r²SCAN", "program": "dft", "energy_above_hull_meV_per_atom": 52, "magnetic_order": "ferromagnetic", "kind_of_order_is_decided_in_this_method": false}, "notes_on_the_results": {"notes": ["The conductivity isn't settled, since at 600 K the calculated widths of its phonons are on average 11.6% of their frequencies, and we trust this perturbation theory only up to 8%. The fitted force constants give no imaginary phonon.", "The solution itself came to 1.01 W/(m K), as a mean over directions. That and the figures below may be far off, and count as no values. In our tests, crystals that were too anharmonic mostly came out at 0.4 to 0.9 times their measured conductivities, but CuI at 4 times. The force constants were fitted to the forces in 142 randomly displaced supercells, with Born charges found by perturbation theory with PBEsol, on the crystal as relaxed in that.", "By direction, the solution came to 1.05 W/(m K) along a, 0.93 along b and 1.06 along c.", "The heat capacity is 2.46 MJ/(m³ K). In displacements as large as classical thermal motion's, the cubic forces are 24% of the harmonic ones. The strongest bonds set that figure, which says little of a loosely held atom. Over all the modes, most of which carry little heat, the phonons' widths are on average 11.6% of their frequencies. Four-phonon collisions make 16% of the scattering of those that carry the heat.", "Half of the heat is carried by phonons below 36 cm⁻¹, and nine tenths below 124, in a spectrum that reaches 625. Half is carried by free paths of over 11 nm, in modes that hold 0.28% of the heat capacity. Half is carried by phonons that are faster than 2.6 km/s, and half by those that live longer than 3.3 ps. These medians follow whichever modes still carry the heat, so more scattering can raise them.", "By frequency, in steps of 50 cm⁻¹ from zero, the shares of the heat are 70, 18, 5, 1, 1, 1 and 1%, with 4% above 350. By branch, counted from the lowest at each wavevector, the first 6 carry 21, 35, 25, 3, 1 and 1%, and the other 66 together 15%.", "These are the 8 modes with the largest shares of the heat on this mesh of 245 wavevectors, each with its number of equivalent wavevectors, its frequency, speed and lifetime, and their joint share: branch 3 at q = (0, 1/7, 0), ×2, 35 cm⁻¹, 4.2 km/s, 6.5 ps, 4.2%; branch 3 at q = (0, 0, 1/5), ×2, 36 cm⁻¹, 4.8 km/s, 5.4 ps, 4.1%; branch 2 at q = (1/7, 0, 0), ×2, 22 cm⁻¹, 3.2 km/s, 12 ps, 3.9%; branch 3 at q = (1/7, 0, 0), ×2, 35 cm⁻¹, 5.1 km/s, 4.9 ps, 3.8%; branch 2 at q = (0, 1/7, 0), ×2, 23 cm⁻¹, 2.8 km/s, 13 ps, 3.8%; branch 2 at q = (1/7, 1/7, 0), ×4, 30 cm⁻¹, 3.0 km/s, 6.9 ps, 3.6%; branch 2 at q = (0, 0, 1/5), ×2, 22 cm⁻¹, 3.1 km/s, 9.4 ps, 3.1%; branch 3 at q = (1/7, 0, −1/5), ×2, 52 cm⁻¹, 5.4 km/s, 3.4 ps, 3.1%. The modes nearest Γ also stand for the longer waves that the mesh misses, so their shares, and those of the lowest frequencies, depend on the mesh. The four-phonon rates are sampled at random, so the lifetime and share of a mode that is scattered mostly that way can be far off.", "It would be 9% higher without four-phonon scattering, the same with one isotope of each element, and the same by relaxation times, which treat every collision as resisting the flow. Tunnelling between modes gives 54% of it, or 0.55 W/(m K), which is left out of the shares of the heat above. Our own correction for the longest sound waves, which phono3py's mesh samples poorly, gives 10% of the conductivity. In grains of 100 nm, whose walls scatter every phonon, it is 0.95 W/(m K), or 94% as much. That includes 0.55 W/(m K) of tunnelling, which was calculated again with the walls' scattering added to the modes' widths. Of the heat in those grains, tunnelling aside, half is carried below 42 cm⁻¹ and nine tenths below 140, and the lowest three branches carry 78%. With tunnelling, the conductivity within such a grain is 0.99 W/(m K) along a, 0.87 along b and 0.99 along c. Tunnelling isn't calculated again for the mean values without four-phonon scattering and with one isotope of each element, but is held at 0.55 W/(m K).", "By the fitted force constants, the lowest optical mode at Γ is 68 cm⁻¹, with 71% of its kinetic energy on Sr (39% on Sr2 and 13% on Sr4) and 21% on O (17% on O5); and the lowest mode of the waves that double the cell, at q = (0, 0, 1/2), is 44 cm⁻¹, moving the atoms mostly along b, with 55% of its kinetic energy on Sr (26% on Sr3 and 24% on Sr1), 27% on Bi and 18% on O. A mode can be low because its atoms are heavy, so these shares needn't show which atom is held most loosely.", "At 600 K its phonons are strongly damped. Heat then also shifts their frequencies, which is left out, and can change the value by a third or more.", "A separate calculation of its harmonic spectrum, by frozen waves, found no imaginary mode at its own wavevectors.", "The remaining notes are on the crystal's structure and ground state.", "The magnetic order is undecided, since the lowest states are too close to rank with confidence."]}, "run_times": {"this_property": ["Drawing of randomly displaced supercells: 5 s on 4 vCPUs (AMD EPYC).", "r²SCAN single point, 146 runs (spin-polarised): from 28 s (72 atoms, 6 k-points) to 3.4 min (120 atoms, 12 k-points) on 16 vCPUs (AMD EPYC), summing to 3.0 h.", "PBEsol single point, 2 runs (24 atoms, spin-polarised): 45 s (24 k-points) and 77 s (96 k-points) on 4 vCPUs.", "PBEsol relaxation (24 atoms, 48 k-points, spin-polarised, 9 steps): 1.8 min on 4 vCPUs (AMD EPYC).", "PBEsol single point with band energies (24 atoms, 96 k-points, bands at 120 k-points, spin-polarised): 1.9 min on 4 vCPUs (AMD EPYC 9R45).", "PBEsol single point with band energies (24 atoms, 96 k-points, bands at 27 k-points, spin-polarised): 30 s on 16 vCPUs (AMD EPYC).", "PBEsol DFPT permittivity and Born charges with their ground state (24 atoms, 96 k-points, 128-point k-mesh for the field's response in a reduced basis, spin-polarised): 8.2 min on 16 vCPUs (AMD EPYC).", "phono3py and FourPhonon, phonon Boltzmann transport with three-phonon scattering and randomly sampled four-phonon processes, after a fit of force constants to given forces (24 atoms, 245 three-phonon q-points): 16 min on 16 vCPUs (AMD EPYC).", "Together these used 55 vCPU-hours."]}}